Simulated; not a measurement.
{"material": "amorphous Si₇₅Na₂₅ oxide", "nominal_atomic_percent": {"Na": 9.52, "O": 61.9, "Si": 28.57}, "how_its_cells_were_made": "The learned potential PET-MAD-S 1.6 cooled 6 melts of about 101 atoms (starting temperature 4100 to 4400 K) at 90 to 97 K/ps, with its pressure corrected to DFT's, to 45% of their starting temperature, and then to 300 K in a few ps. VASP, in r²SCAN+rVV10 without spin, then relaxed each glass's atoms and volume at 0 K. Springs kept the hot anions from pairing. So fast a quench leaves more disorder than a real glass has, and the composition may really crystallise or unmix.", "cell": "Number 2 of 6. One cell's values scatter about the glass's.", "atoms_in_the_cell": {"Na": 10, "O": 63, "Si": 29}, "structure": {"method": "A learned potential's quench, last relaxed in r²SCAN+rVV10 by our DFT code.", "cubic_cell_side_angstrom": 11.362, "positions_angstrom": {"Na": [[2.95, 2.58, 3.71], [7.24, 7.71, 4.55], [7.97, 9.88, 1.89], [7.46, 0.24, 4.33], [10.46, 6.56, 7.54], [11.16, 0.74, 10.3], [1.46, 1.04, 7.23], [3.22, 7.76, 10.9], [10.63, 10.83, 4.11], [4.75, 8.69, 2.79]], "O": [[9.88, 9.17, 7.83], [5.6, 0.37, 8.82], [9.21, 0.52, 2.67], [7.23, 2.72, 4.65], [5.58, 3.53, 1.62], [3.37, 0.26, 2.63], [1.81, 0.71, 4.76], [3.68, 10.08, 4.62], [1.4, 9.86, 3.35], [8.04, 7.78, 6.8], [7.07, 10.06, 10.34], [8.09, 2.8, 7.12], [7.79, 2.78, 2.3], [3.95, 2.27, 7.66], [1.05, 4.72, 2.2], [5.97, 10.64, 2.72], [9.86, 5.49, 2.07], [8.78, 9.95, 5.42], [7.48, 10.22, 7.75], [9.53, 7.37, 0.28], [11.27, 4.45, 0.03], [0.69, 8.09, 8.39], [3.47, 4.59, 6.19], [0.55, 10.83, 8.55], [9.09, 1.72, 0.27], [8.18, 0.86, 9.38], [4.04, 4.64, 8.73], [5.32, 1.8, 3.38], [5.89, 4.55, 3.8], [5.17, 5.65, 10.81], [6.65, 2.52, 10.73], [10.45, 2.9, 2.09], [3.25, 7.36, 8.28], [0.14, 8.66, 1.49], [3.73, 11.2, 7.02], [1.28, 3.7, 6.99], [8.76, 3.43, 9.59], [6.21, 7.91, 0.27], [5.79, 6.65, 7.69], [1.46, 6.4, 6.64], [1.27, 4.86, 4.67], [10.25, 4.2, 7.57], [2.57, 5.24, 10.86], [8.24, 7.64, 2.59], [5.82, 3.85, 6.79], [5.18, 6.38, 1.97], [10.81, 9.23, 10.34], [6.02, 1.25, 6.41], [7.57, 7.59, 9.37], [0.72, 6.97, 10.97], [4.84, 8.88, 6.74], [2.87, 8.56, 1.51], [0.36, 2.39, 9.05], [5.14, 8.59, 9.37], [2.24, 9.01, 6.5], [0.68, 5.14, 9.05], [8.11, 5.41, 7.94], [3.37, 5.2, 3.29], [5.1, 1.02, 0.86], [4.15, 3.13, 10.87], [7.56, 5.73, 0.8], [1.44, 7.16, 3.27], [5.05, 7.04, 4.45]], "Si": [[1.81, 5.6, 3.31], [3.62, 9.8, 6.19], [8.75, 3.92, 8.07], [4.32, 3.85, 7.36], [6.06, 6.3, 0.67], [5.39, 2.54, 0.39], [6.39, 3.11, 3.13], [0.29, 3.72, 8.29], [10.96, 8.06, 0.1], [1.88, 4.91, 6.14], [10.93, 4.37, 1.63], [6.78, 2.69, 6.16], [0.96, 5.4, 10.62], [8.77, 6.6, 1.54], [2.5, 10.98, 3.86], [4.84, 0.92, 7.49], [6.55, 8.54, 10.2], [11.2, 9.47, 8.75], [1.91, 7.73, 7.43], [8.59, 9.39, 6.87], [9.12, 1.92, 1.94], [5.0, 0.49, 2.41], [8.16, 2.15, 10.39], [7.37, 6.83, 7.95], [3.99, 4.63, 10.34], [4.76, 7.86, 7.97], [7.09, 11.09, 9.05], [4.9, 5.81, 3.49], [1.55, 8.55, 2.35]]}}, "density": {"method": "The volume that VASP's r²SCAN+rVV10 gave after the learned potential's quench.", "known_error": "It was 4% from the measured density (root mean square) in 45 oxide glasses and dense films.", "g_per_cm3": 2.32}, "thermal_conductivity": {"method": "Calculated by the harmonic theory of Allen and Feldman, in r²SCAN+rVV10 without spin, by our plane-wave PAW DFT code. That relaxed the cell's atoms again at its volume, to 0.003 eV/Å, and found its force constants by perturbation theory, at 500 eV and Γ. They were interpolated to 4×4×4 wavevectors, with the long-ranged forces of the Born charges. A mode's diffusivity sums its couplings to the others by the heat flux, and we gave that sum's delta function a Gaussian's standard deviation of 1.3 meV, which is four spacings of the lower half of the modes. The modes have Bose–Einstein statistics, and the structure is frozen at every temperature. Anharmonicity, the long free paths of sound waves, any electrons' heat and a film's interfaces are left out.", "known_error": "It usually reads low, and it failed its check on films. For about 55 bulk oxide glasses at room temperature, it gave a median 0.8 of the measured value, and 0.65 to 1.1 for eight in ten. About a quarter of those were measured as diffusivities, which we multiplied by our own heat capacities. For 19 oxide and nitride films the median was 0.8 too, but that range was 0.5 to 1.6, and it predicted the changes between one laboratory's films no better than assuming none. In–Zn and In–Ga–Zn oxides read 0.45 to 0.75, and no oxide of Hf or Zr could be checked. Other temperatures are nearly unchecked, and the cold values can be much lower still, as Si₃N₄'s was at 100 K.", "cautions": ["Some of these results are doubtful; see the notes after them."], "at_300_k_w_per_m_k": 0.858, "along_x_y_and_z_at_300_k_w_per_m_k": [0.935, 0.857, 0.782], "by_temperature_w_per_m_k": {"100 K": 0.458, "150 K": 0.615, "200 K": 0.722, "250 K": 0.8, "300 K": 0.858, "400 K": 0.938, "500 K": 0.989, "600 K": 1.02}, "notes_on_the_results": {"cautions": ["In this cell, some interpolated modes away from Γ are imaginary, and are left out."]}}, "dielectric_response": {"method": "Perturbation theory in r²SCAN+rVV10 by our DFT code, on a shifted 2×2×2 mesh, with the ions' part from the harmonic modes at Γ. One soft mode can dominate that part in a cell.", "known_error": "These weren't themselves checked against measurements. In 356 oxide cells both constants were a median 2% above those of a method in VASP, whose static constant erred by about 25% against measured oxides. That one was 1.6 to 1.8 times too high for five of nine films with much La or Zr, and only 0.4 to 0.6 of the four highest measured constants, those of Nb₂O₅, SrTa₂O₆, LaLuO₃ and a bismuth borate.", "electronic_dielectric_constant": 2.2, "static_dielectric_constant": 5.34, "mean_born_charges_e": {"Na": 1.09, "O": -1.6, "Si": 3.11}}, "run_times": ["r²SCAN+rVV10 relaxation, perturbation theory with a field and Allen–Feldman sums in our DFT code (102 atoms): 477 s on 16 vCPUs (AMD EPYC)."]}